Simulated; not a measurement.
{"formula": "Zr6C2N", "space_group": "P-31m", "property": "magnetic ground state among collinear orders", "method": {"name": "r²SCAN", "program": "dft", "known_error": "On metals with no moment on V to Ni or in an f shell in our tests, it told rightly whether a magnet has a net moment or is an antiferromagnet in 4 of 7, gave moments to 7 of 18 that have no magnetic order, and made weak magnets' moments several times too large. Its competing phases and elements may have used one too. Put on one zero, their energies agreed within 0.13 meV per atom in nine of ten, but about one magnetic run in fifty ended in another state."}, "notes": ["The moments are spins alone, and a site's is that within a sphere whose radius is about 0.4 of its atom's shortest bond.", "The polarisation is averaged over about 0.1 eV."], "caution": "Some of these results are doubtful; see the notes after them.", "structure": {"cell": {"a": 5.74, "c": 5.381}, "sites": [["Zr", "6k", 0.3314, 0, 0.2358], ["C", "2c", "1/3", "2/3", 0], ["N", "1a", 0, 0, 0]], "relaxed_in": "r²SCAN", "starting_structure": "a calculated one from the Alexandria database"}, "values": {"magnetic_order": "ferromagnetic", "kind_of_order_is_decided_in_this_method": false, "net_moment_μB_per_formula_unit": 1.46, "magnetisation_T": 0.11, "site_moments_μB": {"Zr": 0.07}, "spin_polarisation_at_fermi_level_percent": 36, "list_of_orders": [{"order": "parallel spins", "energy_meV_per_magnetic_atom": -1.4}, {"order": "no moments", "energy_meV_per_magnetic_atom": 0}]}, "ground_state": {"method": "r²SCAN", "program": "dft", "energy_above_hull_meV_per_atom": 58}, "notes_on_the_results": {"notes": ["By their coarse meshes of k-points, the list's energies can be several meV off.", "Another structure of this formula, one from Alexandria in space group P4_2/mnm, lies 6 meV per atom below the crystal.", "The magnetic order is undecided, since the lowest states are too close to rank with confidence. One of them has no moments, and the values are for another. The pairs that N bridges at over 140° are Zr–N–Zr at 4.57 Å (180°). DFT often gives a metal weak moments that the real one lacks, so this one's may not be real.", "No state is clearly lower than this one, of those found from seven collinear starts. The list's distances and energies, per Zr, are from rougher runs with fewer k-points, on the structure relaxed from parallel spins. With the two compared states relaxed and with the full k-points, the best other state lies 3.4 meV per Zr higher. Most of the moment lies outside the spheres of the atoms that count as magnetic, so these energies aren't couplings between those atoms' spins. One rougher run, whose opposed spins are slight within the atomic spheres, ended 0.3 meV per Zr above parallel spins, and isn't counted among the other states."]}}